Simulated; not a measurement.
{"formula": "Sr6As3N", "space_group": "P2_1/c", "property": "refractive index and optical absorption", "method": {"name": "r²SCAN+rVV10 by independent particles, moved to HSE06's gap, without excitons, local fields, phonons or spin–orbit coupling", "program": "dft", "known_error": "In our tests on 54 crystals with direct gaps over 1.2 eV, it missed the refractive index measured below the gap by 3% on average, while Abbe numbers were about a quarter too high, and absorption near the edge was often only half the measured."}, "notes": ["The onsets share the error of HSE06's gap. In our tests on 150 semiconductors to which it gave 1 to 4 eV, HSE06 missed the measured gap by 0.3 eV on average, and was up to about 1 eV too narrow in ionic ones."], "caution": "Some of these results are doubtful; see the notes after them.", "values": {"refractive_index_at_long_wavelengths": 2.71, "electronic_permittivity": 7.32, "refractive_index_at_589_nm": 3.39, "refractive_index_at_589_nm_by_polarisation": {"at 27° from c": 3.15, "at 62° from a": 3.43, "along b": 3.57}, "birefringence_at_long_wavelengths": 0.075, "birefringence_at_589_nm": 0.423, "abbe_number": null, "onset_of_direct_absorption_at_1_per_μm_eV": 1.46, "onset_above_band_gap_eV": 0.14, "onset_of_direct_absorption_at_10_per_μm_eV": 2.29, "direct_absorption_at_589_nm_per_μm": 4.6, "efficiency_of_an_ideal_solar_cell_0.5_μm_thick_by_direct_absorption_percent": 28.7}, "structure": {"cell": {"a": 7.351, "b": 7.825, "c": 12.866, "beta": 124.93}, "sites": [["Sr", "4e", 0.1516, 0.1761, 0.4422], ["Sr", "4e", 0.2633, 0.7091, 0.4349], ["Sr", "4e", 0.389, 0.0546, 0.2685], ["As", "2a", 0, 0, 0], ["As", "4e", 0.2268, 0.0718, 0.7487], ["N", "2d", 0.5, 0, 0.5]], "relaxed_in": "r²SCAN+rVV10", "starting_structure": "a calculated one from the Alexandria database"}, "ground_state": {"method": "r²SCAN+rVV10", "program": "dft", "energy_above_hull_meV_per_atom": 64, "magnetic_order": "none"}, "notes_on_the_results": {"notes": ["Every transition is moved up by 0.24 eV, which makes the least direct gap 1.32 eV, as in HSE06. That is also its band gap.", "The transition across r²SCAN+rVV10's least direct gap, at Γ, is weak: its Kane energy 2|p|²/m is 0.89 eV, as a mean over polarisations. The first transition at that point whose mean Kane energy is 1 eV or more lies 0.92 eV higher.", "Some polarisation reaches 1 per μm at 1.38 eV, and at 1.57 eV all of them do, a spread of 0.19 eV. The first polarisation lies at 17° from c and the last at 51° from a, 57° apart.", "Up to 8 eV, the mean ε₂, smoothed by 0.1 eV, has peaks of 11 at 3.3 eV and 9.7 at 3.9 eV.", "Light of 589 nm lies above the direct gap, so the index there is the real part of a complex one, which we haven't tested and which can change fast with the wavelength. The mean index rises by 0.4045 from 656 to 486 nm, for an Abbe number of 5.9, which doesn't count, since the crystal absorbs at or near those wavelengths.", "Sunlight (AM1.5G) offers 35.5 mA/cm² above the band gap of 1.32 eV, of which a film 500 nm thick on a mirror, with no reflection at its front, absorbs 30.6. With only the radiative loss of a perfect absorber with that gap, a film's efficiency would be 28.7%.", "The remaining notes are on the crystal's structure and ground state.", "At its size, the gap in r²SCAN+rVV10 is typically 20 to 40% too narrow, by our tests, and can be under half the real one."]}, "run_times": {"this_property": ["HSE06 single point with band energies (20 atoms, 24 k-points, bands at 4 k-points): 24 s on 32 vCPUs (AMD EPYC).", "r²SCAN+rVV10 single point with independent-particle optics (20 atoms, 36 k-points, 276 bands, k·p interpolation between the k-points): 42 s on 16 vCPUs (AMD EPYC).", "r²SCAN+rVV10 single point with independent-particle optics (20 atoms, 36 k-points, 1 k-point for the optics, 92 empty bands): 30 s on 16 vCPUs (AMD EPYC).", "Together these used 32 vCPU-minutes."]}}